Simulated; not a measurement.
{"formula": "PdPTe", "space_group": "Pbcn", "property": "spin–orbit splittings at the band edges", "method": {"name": "r²SCAN with spin–orbit coupling", "program": "dft", "known_error": "In our tests on 11 semiconductors with no atom heavier than tellurium, r²SCAN's split-off energies were typically 5% under the measured ones (in Carrier and Wei, arXiv:cond-mat/0403409), while its gaps are usually too narrow, and its spin splittings have had only one test against measurement (Sakano et al., arXiv:1205.3005)."}, "notes": ["The bands, and so the gap, were made self-consistent with spin–orbit coupling, with no atom moved.", "The crystal has an inversion, which with time reversal keeps every level twofold, so no band's spins are split.", "Coordinates of k are in the reciprocal axes of the conventional cell.", "The remaining notes are on the crystal's structure and ground state.", "Without spin–orbit coupling, a narrow gap in r²SCAN+rVV10 of a compound of Sb, Te, Hg or Tl can be too wide as well as too narrow."], "caution": "The crystal's structure or ground state is in some doubt; see the notes after the results.", "values": {"r²SCAN_gap_without_the_coupling_eV": 0.46, "r²SCAN_gap_with_the_coupling_eV": 0.47, "valence_top_at": "near k = (0, 0, 0.16)", "conduction_bottom_at": "near k = (0.25, 0, 0)", "valence_spin_splitting_meV": 0, "valence_spin_splitting_coefficient_α_eV_Å": 0, "conduction_spin_splitting_meV": 0, "conduction_spin_splitting_coefficient_α_eV_Å": 0}, "structure": {"cell": {"a": 14.175, "b": 6.101, "c": 6.16}, "sites": [["Pd", "8d", 0.1042, 0.2317, 0.1441], ["P", "8d", 0.0753, 0.1144, 0.7884], ["Te", "8d", 0.1563, 0.3698, 0.5266]], "relaxed_in": "r²SCAN+rVV10", "starting_structure": "a guess, made by putting other elements into another crystal's structure, and relaxing or resizing it with learned potentials"}, "ground_state": {"method": "r²SCAN+rVV10", "program": "dft", "energy_above_hull_meV_per_atom": 87, "magnetic_order": "none"}, "notes_on_the_results": {"notes": ["Without the coupling, neither edge is a threefold level that lies clear of the other bands, so no split-off energy is given.", "The remaining notes are on the crystal's structure and ground state.", "Learned potentials relaxed some other structures of this formula and put them higher, and DFT didn't calculate them, so one may still be lower."]}, "run_times": {"this_property": ["r²SCAN single point (24 atoms, 18 k-points): 14 s on 4 vCPUs (Intel Xeon).", "r²SCAN single point (24 atoms, 72 k-points): 15 s on 16 vCPUs (Intel Xeon).", "r²SCAN single point with band energies, 2 runs (24 atoms, 48 k-points): 21 s (bands at 18 k-points) and 30 s (bands at 78 k-points) on 16 vCPUs (Intel Xeon).", "r²SCAN+SOC single point with band energies (24 atoms, 36 k-points, with a search for the band edges over many further k-points): 41 s on 16 vCPUs (Intel Xeon).", "Together these used 29 vCPU-minutes."]}}